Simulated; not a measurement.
{"step": "SiICH3* → CH3* + SiI*", "face": "hexagonal MoSi₂(10-11)", "about": "Part of a network of reactions for the thermal atomic layer deposition of MoSi2 on itself. The slab was cut from the crystal at rev-vdW-DF2's lattice (a = 4.612, c = 6.600 Å), and is 6.8 Å thick, with its lowest 45% of atoms held and Si outermost. In rev-vdW-DF2 it had the lowest surface energy, by only 0.7%, of 24 endings of 6 low-index faces that aren't polar, each in its smallest cell, at chemical potentials midway between those of the film's equilibria with its two neighbouring solids. In rev-vdW-DF2's tests of this slab with Cl, CO and an adatom, a finer k-mesh than the energies' moved an energy of adsorption by up to 0.02 eV (1.5%), a wider cell (where the site was the same) by 0.02 eV (1.3%), and more held layers by 0.03 eV (2.0%), where the percentages are of those energies' mean size. The solid MoSi2 of a cycle's reactions is the usual form, against which this one's static energy is +0.028 eV an atom in rev-vdW-DF2. The film is taken to be this form of the crystal, though it may grow in another, or be amorphous.", "method": "Plane-wave PAW DFT in our DFT code. rev-vdW-DF2 made the structures and vibrations, from starts that learned potentials proposed, and r²SCAN+rVV10, optB88-vdW and RPBE are single points on those structures. optB88-vdW is close kin to rev-vdW-DF2, so their agreement shows little, and RPBE has no dispersion, so it binds large fragments too weakly. A star marks what is adsorbed. Each fragment is alone in its cell on a clean face, where a film that grows is crowded and rough. Energies are electronic, with no zero-point energy unless they say so. The slab is Mo18Si42, with its lowest 27 atoms held, in a cell of 1.07 nm² by 22.5 Å, with a dipole correction. Its k-mesh is 2×2 shifted for structures and 3×3 for energies, which are extrapolated from a Gaussian smearing of 0.2 eV. Each energy had a search for lower electronic states. rev-vdW-DF2's also tested for a magnet, and the other methods have spin only where it found one. Wavenumbers are with the slab held still, so by the reduced mass the stretch of a bond to one of its atoms is too low, by up to about half where that atom is much the lighter. Reactants and products are each at their lowest found, and apart, from runs that aren't among those timed here. Atoms count as bonded within 1.22 times the sum of their covalent radii plus 0.1 Å, and hollows of different stacking aren't told apart.", "search": "The learned potential PET-MAD began 18 scans and 40 guesses with the bonds half made, and refined the lowest, which it also tried at 24 other places. Another learned potential climbed from 32 copies of the lowest tops. DFT tried 2 of the lowest paths, and a lower one may exist. Moves between sites and conformers are taken to be faster than the step. One calculator jumped between all these structures, which is the likely cause of any warning on its trajectory's energy.", "known_errors": ["Against 15 barriers of small molecules on Ru, Rh, Ir and NiAl, derived from measurements (three are those of functionals that match molecular beams, one of them RPBE), the mean absolute error was 0.41 eV (46% of the mean size) in rev-vdW-DF2, 0.50 (55%) in r²SCAN+rVV10, 0.35 (39%) in optB88-vdW and 0.16 (18%) in RPBE. On average rev-vdW-DF2 put the 7 from the gas 0.56 eV (77%) too low, the 5 splittings on the surface 0.29 eV (31%) too low and the 3 recombinations 0.28 eV (22%) too high. In rev-vdW-DF2, 29 differences between them of over 0.2 eV (0.87 on average) were 58% off, and 86% had the right sign. So rev-vdW-DF2 missed our pass mark (0.2 eV and 25%, with differences under 50% off and 85% right in sign). RPBE met it. Trends between faces are barely tested. No measured case had a halogen, a precursor or a large ligand, or was on Mo or a silicide.", "A random 162 steps were searched again on PET-MAD alone, about three times as hard and from another seed. In rev-vdW-DF2 its top was over 0.1 eV lower (about 14% of a typical barrier) in 24, and that much higher in 11. Only 10 of the lower ones were converged saddles that lead to the products, and those were at most 0.5 eV lower.", "As a test of the program alone, VASP made r²SCAN+rVV10 single points on the same structures for 1099 steps of smaller fragments without spin. Its barriers differed from our DFT code's by a mean 0.004 eV (0.6% of their mean size), and by at most 0.03."], "outcome": "The top is a saddle that was converged on DFT's forces, with a negative curvature along its mode. DFT relaxations from its two sides gave the structures before and after it. Those could stop at 0.05 eV/Å, so either may be a shelf and no true minimum.", "top_above_the_reactants_eV": {"rev-vdW-DF2": 1.27, "r²SCAN+rVV10": 1.28, "optB88-vdW": 1.31, "RPBE": 1.18, "range": "0.13 eV, 10% of their mean size (0.04 eV without RPBE)"}, "reaction_energy_eV": {"rev-vdW-DF2": -0.14, "r²SCAN+rVV10": -0.21, "optB88-vdW": -0.04, "RPBE": -0.31, "range": "0.27 eV, 154% of their mean size (0.17 eV without RPBE)", "signs": "agree"}, "rates": {"about": "By transition-state theory, at kT/h over the highest in free energy of the top and the two sides, with no tunnelling, diffusion or count of equivalent paths. Where two fragments meet, a constant is per site, and is to be multiplied by both coverages. The adsorbate's atoms vibrate harmonically on a rigid slab, with imaginary modes and those under 50 cm⁻¹ raised to that, which understates the entropy of what is loosely bound.", "°C": [200, 300, 400], "forward": {"rev-vdW-DF2_zero_point_change_to_the_top_eV": -0.04, "rev-vdW-DF2_prefactor_over_the_top_at_300_°C_per_s": "3.0e+12", "log10_rate_constant_per_s": {"rev-vdW-DF2": [-0.6, 1.7, 3.3], "r²SCAN+rVV10": [-0.7, 1.6, 3.2], "optB88-vdW": [-1.1, 1.3, 3.0], "RPBE": [0.4, 2.5, 4.0], "range": [1.5, 1.2, 1.0], "range_without_RPBE": [0.5, 0.4, 0.3]}}, "backward": {"rev-vdW-DF2_zero_point_change_to_the_top_eV": -0.03, "rev-vdW-DF2_prefactor_over_the_top_at_300_°C_per_s": "2.6e+12", "log10_rate_constant_per_s": {"rev-vdW-DF2": [-2.3, 0.3, 2.1], "r²SCAN+rVV10": [-3.2, -0.4, 1.5], "optB88-vdW": [-1.7, 0.8, 2.5], "RPBE": [-3.0, -0.3, 1.6], "range": [1.5, 1.2, 1.0], "range_without_RPBE": [1.5, 1.2, 1.0]}}}, "in_rev-vdW-DF2": {"apart": {"SiICH3*": "Si to 1 Mo and 1 Si; I to 1 Si", "CH3*": "C to 1 Si", "SiI*": "Si to 2 Mo and 3 Si"}, "along_the_path": {"before": {"eV_against_the_top_on_the_structures_mesh": -0.84, "parting_C1–Si5_Å": 1.89, "bonded": "Si to 1 Mo and 1 Si"}, "top": {"eV_against_the_top_on_the_structures_mesh": 0.0, "parting_C1–Si5_Å": 2.21, "bonded": "C to 1 Si; Si to 1 Mo and 2 Si"}, "after": {"eV_against_the_top_on_the_structures_mesh": -0.99, "parting_C1–Si5_Å": 3.91, "bonded": "C to 1 Si; Si to 1 Mo and 3 Si"}}, "at_the_top": {"bonds_to_the_slab_Å": {"C1–Si(s)": [2.18], "Si5–Si(s)": [2.37, 2.56], "Si5–Mo(s)": [2.42]}, "own_bonds_Å": {"C1–H2": 1.1, "C1–H3": 1.11, "C1–H4": 1.1, "C1–Si5": 2.21, "Si5–I6": 2.48}, "bader_charge_e": -0.31, "bader_charges_e": {"C1": -0.74, "H2": 0.05, "H3": 0.08, "H4": 0.06, "Si5": 0.69, "I6": -0.44}, "work_function_eV": {"clean": 5.07, "with_it": 4.73}, "d_band_centre_of_the_bonded_atoms_when_clean_eV": -0.1, "largest_move_of_a_slab_atom_Å": 0.56, "wavenumbers_cm-1": "236i 27 40 96 110 175 228 268 347 430 590 693 1190 1349 1364 2890 2947 3028", "structure_Å": "C1 0.00 0.00 1.62; H2 -0.38 -0.74 2.34; H3 1.03 -0.32 1.36; H4 0.16 0.98 2.09; Si5 -2.00 0.72 1.02; I6 -2.99 0.61 3.29; Si(s) -0.31 -0.46 -0.49; Mo(s) -2.72 0.18 -1.23; Si(s) -1.50 2.88 0.18"}}, "run_times": ["a search for a fragment's poses with the learned potential PET-MAD (66 atoms): 283 s on 16 vCPUs (AMD EPYC).", "a search for a step's saddles with the learned potential PET-MAD (66 atoms): 1,675 s on 16 vCPUs (AMD EPYC).", "rev-vdW-DF2 search for a saddle and its ends in our DFT code, with the learned potential PET-MAD choosing the steps (66 atoms): 951 s on 16 vCPUs (Intel Xeon).", "rev-vdW-DF2 relaxation of a slab in our DFT code (60 atoms): 35 s on 16 vCPUs (Intel Xeon).", "rev-vdW-DF2 single point on a slab in our DFT code, with a search for lower electronic states, 3 runs (60 to 66 atoms): 17 to 400 s each on 16 vCPUs (AMD EPYC, Intel Xeon).", "r²SCAN+rVV10 single point on a slab in our DFT code, with a search for lower electronic states, 2 runs (60 to 66 atoms): 61 to 208 s each on 16 vCPUs (AMD EPYC, Intel Xeon).", "optB88-vdW single point on a slab in our DFT code, with a search for lower electronic states, 2 runs (60 to 66 atoms): 36 to 101 s each on 16 vCPUs (AMD EPYC, Intel Xeon).", "RPBE single point on a slab in our DFT code, with a search for lower electronic states, 2 runs (60 to 66 atoms): 34 to 47 s each on 16 vCPUs (Intel Xeon).", "searches for saddles and their ends with a learned potential, and not DFT (66 atoms): 29 s on one shared H100.", "rev-vdW-DF2 force constants of an adsorbate by finite differences in our DFT code (66 atoms): 554 s on 16 vCPUs (Intel Xeon)."]}